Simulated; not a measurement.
{"formula": "Sc5CoBi2", "space_group": "Pbam", "property": "a calculation that gave no result", "of": {"calculation": "the spins' linear response", "settings": {"transition": "Curie", "functional": "r2SCAN"}}, "method": {"name": "the spins' linear response, for the crystal as relaxed in r²SCAN", "program": "dft"}, "notes": ["The remaining notes are on the crystal's structure and ground state.", "r²SCAN puts the magnetic metals Cr, Fe and Co too low in energy beside many of their compounds, so one that has been made can seem unstable, most of all where that element is among its competing phases."], "caution": "The crystal's structure or ground state is in some doubt; see the notes after the results.", "structure": {"cell": {"a": 7.446, "b": 11.555, "c": 4.264}, "sites": [["Sc", "2a", 0, 0, 0], ["Sc", "4g", 0.1303, 0.3167, 0], ["Sc", "4h", 0.1767, 0.5582, 0.5], ["Co", "2c", 0, 0.5, 0], ["Bi", "4h", 0.0669, 0.825, 0.5]], "relaxed_in": "r²SCAN", "starting_structure": "a calculated one from the Alexandria database"}, "ground_state": {"method": "r²SCAN", "program": "dft", "energy_above_hull_meV_per_atom": 30, "magnetic_order": "ferromagnetic", "kind_of_order_is_decided_in_this_method": false}, "notes_on_the_results": {"notes": ["The calculation in r²SCAN gave no ordering temperature. In this calculation the moments die, so there is nothing to couple.", "The remaining notes are on the crystal's structure and ground state.", "DFT often gives a metal weak moments that the real one lacks, so this one's may not be real."]}, "run_times": {"this_calculation": ["r²SCAN single point (16 atoms, 40 k-points, spin-polarised, light settings): 45 s on 4 vCPUs (Intel Xeon)."]}}